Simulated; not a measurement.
{"reaction": "[VH4]2 → 2 VH4", "what": "Splitting the dimer of vanadium tetrahydride, in the gas", "about": "Each species is calculated as one uncharged molecule in vacuum, in its lowest form found, whatever its form in a real solid, liquid or vapour. Molecules are chosen to fill series, and some have never been made.", "series": ["Splitting the dimer of MH4, in the gas", "Splitting the dimer of VZ4, in the gas"], "method": {"program": "The DFT code, in Gaussian basis sets, with all electrons and scalar relativity (X2C).", "structures": "Shapes, conformers and spins were searched with the learned potential OrbMol-v2. The lowest few of each spin were then relaxed in PBE0-D3(BJ), which also gave the harmonic vibrations. That used x2c-TZVPPall on C and H, and the energies' basis on other atoms.", "energies": "Single points on those structures, each with a search for lower electronic states, in x2c-TZVPPall (quadruple zeta from K on) with added diffuse functions, and with no counterpoise correction. Open shells are unrestricted, and so is a singlet where that lowers it. Each species has the spin that is lowest in ωB97M-V, which is the main method. ωB97M(2) is a double hybrid. Its second-order term can fail badly for a partly filled d shell, above all in the first row.", "CCSD(T)": "On restricted Hartree–Fock orbitals, in x2c-TZVPPall, plus MP2's change on going to x2c-QZVPPall with added diffuse functions. Hf to Hg instead have cc-pwCVTZ-PP and cc-pwCVQZ-PP, with core potentials. The valence is correlated, with any shells just under it, and the rest is frozen. It isn't extrapolated to a complete basis.", "thermal_terms": "An ideal gas at 1 bar, of rigid rotors with PBE0-D3(BJ)'s unscaled harmonic vibrations. The entropy of modes under about 100 cm⁻¹ is damped by Grimme's formula. Only one conformer counts, so entropies and free energies of floppy molecules are rough. All the methods share these terms, and the spin–orbit shift.", "charges_and_bond_orders": "Intrinsic charges and spin populations come from the DFT code's own form of intrinsic atomic orbitals, and bond orders are Wiberg–Mayer indices in similar orbitals.", "spin_orbit_coupling": "Only degenerate radicals' first-order lowering is counted, from their PBE0 orbitals, or for a free atom from the DFT code's built-in PBE atom."}, "check_against_measurements": "This reaction counts as unchecked, as the check had too few cases like it. On 20 measured enthalpies of splitting dimers (halides of Li, Na, K, Al, Ga, In, Sn and Fe, and Al2Me6), ωB97M-V is off by a mean of 5 kJ/mol (3.1%), and passes the marks that were set beforehand.", "check_of_the_search": "Of 139 random reactions that were searched again, with 2.5 times the effort and other random starts, 0 of 263 species and 2 of 32 saddles came out over 4 kJ/mol lower. The largest fall in a barrier was 41 kJ/mol (13%). The reaction enthalpies moved by a mean of 0.1 kJ/mol (0.04%). That leaves out 1 whose repeat hadn't ended.", "doubts": ["Some of these results are doubtful; see the notes after them."], "products_less_reactants": {"enthalpy_at_298_K_kJ_per_mol": {"ωB97M-V": 232.6, "PBE0-D3(BJ)": 261.1, "r²SCAN-D4": 268.5, "ωB97M(2)": 300.7, "CCSD(T)": 291.2}, "agreement": "The 5 values agree on its sign. They span 68 kJ/mol, or 29% of ωB97M-V's.", "its_parts_kJ_per_mol": {"ωB97M-V electronic energy": 252.9, "spin–orbit shift": 0.0, "PBE0-D3(BJ) zero-point energy": -28.2, "heating to 298 K": 7.9}, "PBE0-D3(BJ)_entropy_at_298_K_J_per_mol_K": 155, "ωB97M-V_Gibbs_energy_at_1_bar_kJ_per_mol": {"298 K": 187, "500 K": 155, "700 K": 123}, "D3(BJ)_dispersion's_part_of_PBE0's_value_kJ_per_mol": 9.7}, "ceilings_on_the_rate": {"method": "A rough ceiling, as no path was searched: the equilibrium constant, times the rate at which the two products would rejoin if every collision of hard spheres 5 Å across did so, and at most kT/h. A barrier to rejoining, a change of spin or the need to line up makes the real rate lower, perhaps by powers of ten. It's the forward rate alone, in the high-pressure limit, so a small molecule at a reactor's pressure can be far slower, and a surface far faster. The rates aren't checked against measurements, and an error of 10 kJ/mol changes one 8-fold at 300 °C. The methods share their entropies, whose error can be tenfold too, and isn't in the spread.", "200 °C": {"log10_of_the_rate_per_s": {"ωB97M-V": -8.0, "PBE0-D3(BJ)": -11.1, "r²SCAN-D4": -11.9, "ωB97M(2)": -15.5, "CCSD(T)": -14.4}, "spread_across_methods_in_powers_of_ten": 7.5, "in_ωB97M-V": {"set_by": "the products' parting", "ΔH_kJ_per_mol": 234, "log10_of_the_prefactor_of_exp(−ΔH/RT)_per_s": 17.9}}, "300 °C": {"log10_of_the_rate_per_s": {"ωB97M-V": -3.5, "PBE0-D3(BJ)": -6.1, "r²SCAN-D4": -6.8, "ωB97M(2)": -9.7, "CCSD(T)": -8.8}, "spread_across_methods_in_powers_of_ten": 6.2, "in_ωB97M-V": {"set_by": "the products' parting", "ΔH_kJ_per_mol": 234, "log10_of_the_prefactor_of_exp(−ΔH/RT)_per_s": 17.9}}, "400 °C": {"log10_of_the_rate_per_s": {"ωB97M-V": -0.4, "PBE0-D3(BJ)": -2.6, "r²SCAN-D4": -3.2, "ωB97M(2)": -5.7, "CCSD(T)": -4.9}, "spread_across_methods_in_powers_of_ten": 5.3, "in_ωB97M-V": {"set_by": "the products' parting", "ΔH_kJ_per_mol": 234, "log10_of_the_prefactor_of_exp(−ΔH/RT)_per_s": 17.8}}}, "species": [{"species": "[VH4]2", "name": "vanadium tetrahydride dimer", "formula": "H8V2", "spin": "triplet", "⟨S²⟩_in_ωB97M-V": 2.044, "spins_tried": ["singlet", "triplet"], "electronic_energies_of_other_low_spins_over_this_one_kJ_per_mol": {"broken-symmetry singlet (a mixture of spins, with ⟨S²⟩ = 0.98 in ωB97M-V)": {"ωB97M-V": 48.9, "PBE0-D3(BJ)": 46.6, "r²SCAN-D4": 43.7, "ωB97M(2)": 44.0}}, "starts_relaxed": {"by the learned potential": 130, "by DFT, until clearly higher": 10}, "in_PBE0-D3(BJ)": {"bonds_to_the_centre": [{"ligand": "H", "count": 1, "distances_Å": {"V–H": 1.686}, "bond_order": 0.77, "relaxed_force_constant_N_per_m": 163, "ligand's_intrinsic_charge_e": -0.38}, {"ligand": "H", "count": 3, "distances_Å": {"V–H": 1.623}, "bond_order": 0.84, "relaxed_force_constant_N_per_m": 196, "ligand's_intrinsic_charge_e": -0.2}, {"ligand": "H", "count": 1, "binds": "bridging", "distances_Å": {"V–H": [1.644, 1.921]}, "sum_of_those_bonds'_orders": 0.71, "ligand's_intrinsic_charge_e": -0.16}, {"ligand": "H", "count": 1, "distances_Å": {"V–H": 1.662}, "bond_order": 0.83, "relaxed_force_constant_N_per_m": 172, "ligand's_intrinsic_charge_e": -0.31}, {"ligand": "H", "count": 2, "binds": "bridging", "distances_Å": {"V–H": [1.686, 1.817]}, "sum_of_those_bonds'_orders": 0.82, "ligand's_intrinsic_charge_e": -0.23}], "angles_degrees": {"H–V–H": [55, 60, 73, 79, 115, 116, 121, 125]}, "distance_between_the_centres_Å": 2.61, "bond_order_between_the_centres": 0.45, "centre's_charge_e": {"intrinsic": 0.84, "Bader": 1.56}, "centre's_intrinsic_spin_population": -0.18, "dipole_moment_D": 2.49, "highest_filled_level_eV": -7.31, "orbital_gap_eV": 4.19, "zero_point_energy_kJ_per_mol": 143.7, "entropy_at_298_K_J_per_mol_K": 328, "strongest_harmonic_infrared_bands_[cm⁻¹,km/mol]": [[711, 184], [1679, 725], [1730, 218], [1842, 194], [1851, 157]], "atoms_Å": "V 0.000 0.000 0.000; H 1.022 -1.284 -3.541; H -0.649 -1.425 0.430; H -0.653 0.883 -1.223; H -0.723 1.015 -3.337; V 0.171 -0.175 -2.598; H -0.497 -1.096 -1.181; H 1.538 0.237 0.462; H -0.971 1.274 0.199; H 1.211 0.200 -1.156"}}, {"species": "VH4", "name": "vanadium tetrahydride", "formula": "H4V", "spin": "doublet", "⟨S²⟩_in_ωB97M-V": 0.78, "starts_relaxed": {"by the learned potential": 16, "by DFT, until clearly higher": 6}, "in_PBE0-D3(BJ)": {"bonds_to_the_centre": [{"ligand": "H", "count": 4, "distances_Å": {"V–H": 1.635}, "bond_order": 0.91, "relaxed_force_constant_N_per_m": 189, "ligand's_intrinsic_charge_e": -0.27}], "angles_degrees": {"H–V–H": [103, 113]}, "centre's_charge_e": {"intrinsic": 1.09, "Bader": 1.66}, "centre's_intrinsic_spin_population": 1.32, "dipole_moment_D": 0.0, "highest_filled_level_eV": -8.0, "orbital_gap_eV": 4.41, "zero_point_energy_kJ_per_mol": 57.8, "entropy_at_298_K_J_per_mol_K": 241, "strongest_harmonic_infrared_bands_[cm⁻¹,km/mol]": [[207, 108], [482, 330], [1807, 640], [1825, 358]], "atoms_Å": "V 0.000 0.000 0.000; H 0.727 -1.411 -0.391; H 1.052 1.246 0.106; H -0.686 -0.030 1.484; H -1.093 0.195 -1.200"}}], "notes_on_the_results": {"doubts": ["ωB97M-V's reaction energy is 59 kJ/mol below CCSD(T)'s 311 (both electronic), so the main value is unsure.", "CCSD(T) is unsure for [VH4]2, whose T1 diagnostic is 0.051.", "In PBE0-D3(BJ), [VH4]2 has a rearranged form, with 1 H–H bond formed, that is about 125 kJ/mol lower. The values are for the intact form.", "CCSD(T) is unsure for VH4, whose T1 diagnostic is 0.046."], "remarks": ["The dimer is bridged by 3 H."]}, "run_times": ["search over shapes, conformers and spins, with the learned potential OrbMol-v2, 2 runs (5 to 10 atoms): 20 to 193 s each on 4 vCPUs (AMD EPYC).", "PBE0-D3(BJ) relaxations and vibrations, in the DFT code (10 atoms): 2,240 s on 8 vCPUs (AMD EPYC).", "single points in four functionals, with PBE0's charges and bond orders, in the DFT code, 3 runs (5 to 10 atoms): 53 to 385 s each on 4 vCPUs (AMD EPYC).", "PBE0-D3(BJ) relaxations and vibrations, in the DFT code (5 atoms): 255 s on 4 vCPUs (AMD EPYC).", "CCSD(T) in a triple-zeta basis, and MP2 in a quadruple-zeta one, in the DFT code (10 atoms): 563 s on 8 vCPUs (AMD EPYC).", "CCSD(T) in a triple-zeta basis, and MP2 in a quadruple-zeta one, in the DFT code (5 atoms): 35 s on 4 vCPUs (AMD EPYC)."]}